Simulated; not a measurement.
{"formula": "La2PtGa8", "space_group": "P4/mmm", "property": "electric field gradients and quadrupole couplings", "method": {"name": "r²SCAN", "program": "dft", "known_error": "These runs use's own PAW data, which differ from the ground state's."}, "notes": ["The gradients are for atoms at rest. Vzz is the tensor's principal value of largest size. A coupling is the size of eQVzz/h, for the isotope's tabulated quadrupole moment Q (Stone, IAEA, INDC(NDS)-0833, 2021). A site's number counts its element's sites in the structure's order.", "Spin–orbit coupling is left out, which can move the gradients at and beside Pt. In our tests it moved some heavy elements' by next to nothing, and Bi's in Bi₂Se₃ by over half.", "We haven't compared a gradient at Pt with measurement, so the known error doesn't cover it."], "caution": "Some of these results are doubtful; see the notes after them.", "structure": {"cell": {"a": 4.433, "c": 11.518}, "sites": [["La", "2g", 0, 0, 0.305], ["Pt", "1a", 0, 0, 0], ["Ga", "2e", 0, 0.5, 0.5], ["Ga", "2h", 0.5, 0.5, 0.2914], ["Ga", "4i", 0, 0.5, 0.1181]], "relaxed_in": "r²SCAN", "starting_structure": "a guess, made by putting other elements into a structure that a learned potential had relaxed, and scaling its cell"}, "values": {"sites": {"La": {"Vzz_1e21_V_per_m2": 0.58, "asymmetry": 0.0, "isotope": "139La", "quadrupole_coupling_size_MHz": 2.9, "highest_NQR_line_MHz": 0.621}, "Pt": {"Vzz_1e21_V_per_m2": -2.8, "asymmetry": 0.0, "Vzz_axis": "along c"}, "Ga1": {"Vzz_1e21_V_per_m2": 8.27, "asymmetry": 0.3, "isotope": "69Ga", "quadrupole_coupling_size_MHz": 34.2, "highest_NQR_line_MHz": 17.4}, "Ga2": {"Vzz_1e21_V_per_m2": 4.82, "asymmetry": 0.0, "isotope": "69Ga", "quadrupole_coupling_size_MHz": 19.9, "highest_NQR_line_MHz": 9.96}, "Ga3": {"Vzz_1e21_V_per_m2": 11.8, "asymmetry": 0.17, "isotope": "69Ga", "quadrupole_coupling_size_MHz": 49.0, "highest_NQR_line_MHz": 24.6}}}, "ground_state": {"method": "r²SCAN", "program": "dft", "energy_above_hull_meV_per_atom": 157, "magnetic_order": "none"}, "notes_on_the_results": {"notes": ["At Pt, a coarser mesh of k-points changes the gradient by 7%.", "By Löwdin's projections in the DFT code, Pt's d orbitals hold 8.91 electrons, and dxy + dx²−y² − (dxz + dyz)/2 − dz² is −0.05, with z along the axis of Vzz. These counts move charge from anions to cations, so they compare only between sites with like neighbours, and to about 0.03 electron. A positive imbalance makes Vzz more positive, but uneven p orbitals, which aren't counted, often outweigh it.", "The gradient at Pt is what is left of large parts that cancel.", "At La, Ga1, Ga2 and Ga3, a coarser mesh of k-points may change the gradient by up to a quarter, or by 0.04 × 10²¹ V/m² where it is small."]}, "run_times": {"this_property": ["r²SCAN single point with electric field gradients (11 atoms, 784 k-points): 54 s on 4 vCPUs (Intel Xeon).", "r²SCAN single point with electric field gradients on a coarser k-mesh as a check (11 atoms, 384 k-points): 12 s on 4 vCPUs (Intel Xeon).", "r²SCAN single point (11 atoms, 384 k-points): 31 s on 4 vCPUs (AMD EPYC).", "Together these used 6.5 vCPU-minutes."]}}